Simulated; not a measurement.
{"formula": "Ge2TeSe", "space_group": "Pm", "property": "point defect", "of": {"defect": "Se on Te's site"}, "method": {"name": "r²SCAN+rVV10 supercell at one k-point, searched from several starting structures in PBEsol, corrected for its size, and set against HSE06's band edges", "program": "VASP 6.6.1, with our DFT code for the band edges and the permittivity, and pydefect 0.10.1 for the correction", "known_error": "This sort of defect wasn't checked systematically, but donors' levels deeper than 0.1 eV were 0.4 eV from measured ones on average, and anion vacancies' 0.6 eV; formation energies were 0.5 eV off for Schottky and Frenkel pairs, nearly all in halides, and a like calculation of neutral oxygen vacancies was 0.8 eV off; those tests had no host whose gap r²SCAN closes."}, "notes": ["An electron that might trap itself beside it wasn't sought. Only the nearest neighbours are listed, so longer bonds may be left out."], "caution": "Some of these results are doubtful; see the notes after them.", "values": {"host_band_gap_eV": 0.2, "stable_charges": [0], "transition_levels": [], "formation_energy_with_fermi_level_at_valence_band_top_eV": {"0": 0.04}, "formation_energy_with_fermi_level_in_mid_gap_eV": 0.04, "growth_for_these_energies": {"favours_the_defect": "most", "chemical_potentials_from_elements_at_0_K_eV": {"Se": -0.42, "Te": -0.07}, "in_equilibrium_with": ["the phases into which the crystal would decompose, in its place", "solid GeSe from Alexandria"]}}, "structure": {"cell": {"a": 4.276, "b": 4.045, "c": 5.91, "beta": 94.32}, "sites": [["Ge", "1a", 0, 0, 0], ["Ge", "1b", 0.4645, 0.5, 0.4688], ["Te", "1a", 0.9223, 0, 0.5162], ["Se", "1b", 0.3965, 0.5, 0.03]], "relaxed_in": "r²SCAN+rVV10", "starting_structure": "an ordered model of a disordered alloy, made by putting other elements into a structure from the Materials Project or the Crystallography Open Database and relaxing it with the learned potential PET-OMat"}, "ground_state": {"method": "r²SCAN+rVV10", "program": "our DFT code", "energy_above_hull_meV_per_atom": 58, "magnetic_order": "none"}, "notes_on_the_results": {"notes": ["Charges from +2 to −2 were calculated, in a supercell of 48 atoms whose images lie 11.1 Å apart. There, at one mean-value k-point, away from Γ, VASP relaxed 13 defect structures with PBEsol, and then, with r²SCAN+rVV10, the best at each charge that the defect held. A relaxation stops, often at its first step in the second functional, once it is predicted to gain under 4 meV more in the first or 8 meV in the second, and that gain is counted. One that runs out of steps may have up to 50 meV left. The size correction (after Kumagai and Oba) uses a static permittivity of 37 to 99 by axis, from our DFT code's perturbation theory with r²SCAN. That functional gives this crystal next to no gap, so the permittivity is a rough one, from a coarse k-mesh that avoids the points of high symmetry.", "Aligned by the mean electrostatic potential, HSE06's valence-band top lies 0.05 eV below r²SCAN+rVV10's, and its conduction-band bottom 0.13 eV above r²SCAN+rVV10's, whose gap is 0.03 eV with the supercell's settings. Since its bands meet or nearly do, r²SCAN+rVV10's edges needn't be the same states as HSE06's, so whatever rests on them is rough. Spin–orbit coupling is left out, and may narrow that gap by up to a few tenths of an eV. Unless it is said below, a deep level stays put while those edges move, so its depth changes by that edge's shift.", "The defect is neutral at every Fermi level, with no level in the gap.", "At a charge of 0, it has 6 Ge at 2.63 to 3.11 Å, where Te had 6 Ge at 2.81 to 3.10 Å.", "These energies put the crystal 58 meV per atom above its competing phases of other formulas, so it is taken as level with them, which narrows the chemical potentials' range or fixes them.", "No growth is in equilibrium with so unstable a crystal. Its own atoms' chemical potentials are on average 0.06 eV higher than those that are used, and one element's may be several times that, which would shift the formation energies, but not the levels.", "The remaining notes are on the crystal's structure and ground state.", "The ground state's bands, in r²SCAN+rVV10, touch or overlap only slightly, and that functional can close a real gap."]}, "run_times": {"this_property": ["Our DFT code, r²SCAN single point, 2 runs (4 atoms): 5 s (90 k-points) and 8 s (350 k-points) on 4 vCPUs (AMD EPYC).", "Our DFT code, r²SCAN single point with band energies, 6 runs (4 atoms): from 6 s (216 k-points, bands at 20 k-points) to 15 s (216 k-points, bands at 339 k-points) on 4 vCPUs (AMD EPYC), summing to 53 s.", "Our DFT code, r²SCAN single point with band energies (4 atoms, 216 k-points, bands at 2,024 k-points): 24 s on 16 vCPUs (AMD EPYC).", "Our DFT code, HSE06 single point with band energies, 4 runs (4 atoms, 168 k-points): from 54 s (bands at 3 k-points) to 3.1 min (bands at 9 k-points) on 16 vCPUs, summing to 6.4 min.", "Our DFT code, r²SCAN DFPT permittivity and Born charges with their ground state (4 atoms, 72 k-points): 79 s on 4 vCPUs (AMD EPYC).", "Our DFT code, r²SCAN DFPT Γ-point phonons with their ground state (4 atoms, 72 k-points): 3.1 min on 4 vCPUs (AMD EPYC).", "pydefect, finite-size charge corrections, 12 runs: 2 to 3 s each on 4 vCPUs, summing to 32 s.", "Its runs, timed or not, include those on the perfect crystal, and any on an element, but not those behind its hull of competing phases."]}}